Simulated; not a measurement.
{"formula": "PbCdIn2Cl6", "space_group": "P4mm", "property": "electric field gradients and quadrupole couplings", "method": {"name": "r²SCAN+rVV10", "program": "dft", "known_error": "In our tests on 74 crystals, 83 quadrupole couplings of various elements lay typically 10% from the measured ones, and within 25% four times in five, though small ones can be far off."}, "notes": ["The gradients are for atoms at rest. Vzz is the tensor's principal value of largest size. A coupling is the size of eQVzz/h, for the isotope's tabulated quadrupole moment Q (Stone, IAEA, INDC(NDS)-0833, 2021). A site's number counts its element's sites in the structure's order.", "Spin–orbit coupling is left out, which can move the gradients at and beside Pb and In. In our tests it moved some heavy elements' by next to nothing, and Bi's in Bi₂Se₃ by over half.", "We haven't compared a gradient at Pb with measurement, so the known error doesn't cover it.", "The remaining notes are on the crystal's structure and ground state.", "Without spin–orbit coupling, the gap in r²SCAN+rVV10 of a halide of Tl or Pb is typically about 10% too narrow.", "With spin–orbit coupling a gap in r²SCAN+rVV10 is usually too narrow, so it needn't be nearer the real one than the gap without."], "structure": {"cell": {"a": 7.413, "c": 5.686}, "sites": [["Pb", "1a", 0, 0, 0], ["Cd", "1b", 0.5, 0.5, 0.005], ["In", "2c", 0.5, 0, 0.5717], ["Cl", "1a", 0, 0, 0.4882], ["Cl", "1b", 0.5, 0.5, 0.4371], ["Cl", "4d", 0.2623, 0.2623, 0.8876]], "relaxed_in": "r²SCAN+rVV10", "starting_structure": "a calculated one from the Alexandria database"}, "values": {"sites": {"Pb": {"Vzz_1e21_V_per_m2": -6.57, "asymmetry": 0.0}, "Cd": {"Vzz_1e21_V_per_m2": -1.24, "asymmetry": 0.0}, "In": {"Vzz_1e21_V_per_m2": 0.57, "asymmetry": 0.09, "isotope": "115In", "quadrupole_coupling_size_MHz": 10.7, "highest_NQR_line_MHz": 1.77}, "Cl1": {"Vzz_1e21_V_per_m2": 7.65, "asymmetry": 0.0, "Vzz_axis": "along c (towards a neighbouring Pb)", "isotope": "35Cl", "quadrupole_coupling_size_MHz": 15.1, "highest_NQR_line_MHz": 7.56}, "Cl2": {"Vzz_1e21_V_per_m2": 10.6, "asymmetry": 0.0, "Vzz_axis": "along c (towards a neighbouring Cd)", "isotope": "35Cl", "quadrupole_coupling_size_MHz": 21.0, "highest_NQR_line_MHz": 10.5}, "Cl3": {"Vzz_1e21_V_per_m2": 7.31, "asymmetry": 0.3, "Vzz_axis": "towards a neighbouring Cd", "isotope": "35Cl", "quadrupole_coupling_size_MHz": 14.4, "highest_NQR_line_MHz": 7.33}}}, "ground_state": {"method": "r²SCAN+rVV10", "program": "dft", "energy_above_hull_meV_per_atom": 93, "magnetic_order": "none"}, "notes_on_the_results": {"notes": ["By Löwdin's projections, Cl1's p orbital along the axis of Vzz holds 1.71 electrons, and the two across it 1.89 each on average; Cl2's p orbital along the axis of Vzz holds 1.81 electrons, and the two across it 1.92 each on average; Cl3's p orbital along the axis of Vzz holds 1.78 electrons, and the two across it 1.87 each on average. These counts move charge from anions to cations, so they compare only between sites with like neighbours, and to about 0.03 electron. In our tests an imbalance of under 0.2 electron followed the gradient poorly."]}, "run_times": {"this_property": ["r²SCAN+rVV10 single point with electric field gradients (10 atoms, 175 k-points): 35 s on 4 vCPUs (Intel Xeon).", "r²SCAN+rVV10 single point (10 atoms, 175 k-points): 45 s on 4 vCPUs (Intel Xeon).", "Together these used 5.3 vCPU-minutes."]}}